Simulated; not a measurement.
{"formula": "Zr3AsP2", "space_group": "P6_3/mmc", "property": "optical response and colour of a metal", "method": {"name": "r²SCAN", "program": "dft", "known_error": "In our tests on 21 metals, its reflectance near 633 nm missed the measured one by 4 percentage points in the median, but by 19 to 28 in copper, TiN and AuAl₂, and in an earlier test by 38 in VN."}, "notes": ["The spectrum is that of independent particles, without local fields or spin–orbit coupling. The free electrons' damping isn't calculated, but taken as 0.1 eV. The transitions between bands are smeared by 0.1 eV, and their lifetimes, which would smooth peaks and dips, are left out.", "A reflectance is a flat surface's at normal incidence, and the colour is that of its mirror reflection in daylight. They and ε are means over polarisations. The film is free-standing and has that mean ε, and the sunlight is AM1.5G. The sphere is far smaller than the wavelength, and a value for a range is a mean over photon energy.", "The lowest plasmon is taken as the first energy at which ε₁ rises through zero with an ε₂ under 2, or under 5 if that zero is sharp. The strongest peak of energy loss can lie far higher. Over 8 eV ε₁ often grazes zero, so the plasmon can be many eV wide, and another zero could have counted. Its energy hasn't been tested against measurement."], "structure": {"cell": {"a": 3.77, "c": 18.692}, "sites": [["Zr", "2a", 0, 0, 0], ["Zr", "4f", "1/3", "2/3", 0.1574], ["As", "2b", 0, 0, 0.25], ["P", "4f", "1/3", "2/3", 0.5807]], "relaxed_in": "r²SCAN", "starting_structure": "a calculated one from the Alexandria database"}, "values": {"unscreened_plasma_energy_of_free_electrons_eV": 3.93, "least_unscreened_plasma_energy_over_polarisations_eV": 3.73, "polarisation_of_plasmon_and_onset": "along c", "lowest_plasmon_eV": 18.8, "interband_onset_eV": null, "reflectance_percent": {"450 nm": 36, "550 nm": 47, "633 nm": 56, "650 nm": 58}, "permittivity_at_633_nm": {"ε1": -5.3, "ε2": 12}, "interband_ε2": {"0.5 eV": 75, "0.75 eV": 50, "1 eV": 36, "1.25 eV": 33, "1.5 eV": 22, "2 eV": 11, "3 eV": 10, "5 eV": 9.9}, "plasmonic_quality_−ε1/ε2_at_633_nm": 0.45, "colour_CIELAB": {"L*": 75, "a*": 4, "b*": 13, "C*": 13}, "sunlight_absorbed_by_an_opaque_piece_percent": 41, "daylight_through_a_10_nm_film_percent": 40, "width_of_hyperbolic_range_eV": 0.0, "absorption_of_a_small_sphere_in_water_um2_per_um3": {"400 to 700 nm": 21, "700 to 1350 nm": 5.4}, "mean_interband_ε2_from_800_to_2500_nm": 40}, "ground_state": {"method": "r²SCAN", "program": "dft", "energy_above_hull_meV_per_atom": 38, "magnetic_order": "none"}, "notes_on_the_results": {"notes": ["The free electrons' plasma energy is 3.93 eV (3.7 across c and 4.3 along c). The plasmon is given for light polarised along c, where the crystal conducts best. That polarisation's ε₁ first rises through zero at 2.54 eV, but with an ε₂ of 8.3 that is too damped to count as a plasmon. The lowest zero that is sharp, or has little loss, is the plasmon at 18.80 eV.", "For light polarised along c, the ε₂ of the transitions between bands is already over 1 at 0.3 eV, the lowest energy that is looked at, so no onset is given. A clear window, in which it stays under 1 just above the plasmon, is looked for only where the plasmon lies under 5 eV.", "At 633 nm, by axis, ε is −3.2 + 12i across c and −9.6 + 12i along c. Depending on the polarisation, it reflects 51% across c and 66% along c, a contrast of 14 points by the unrounded values.", "Between 0.5 and 5 eV, a small sphere of it in water absorbs with its most prominent peak at 2.40 eV, where its cross-section for each volume is 26 μm² per μm³ and ε is −1.9 + 8.3i for the polarisation that absorbs most. By 5 eV that cross-section has risen further, to 45. The sphere's plasmon needs ε₁ near −3.5 and a small ε₂.", "From 5.60 eV to 5.98 eV, ε₁ is negative for one polarisation and positive for another, and that is the widest of several such stretches. But to count as hyperbolic it has to be larger in size than ε₂ in both, and no such range is 0.05 eV wide. Within that stretch it comes nearest at 5.88 eV, where ε is 0.40 + 9.4i across c and −0.98 + 9.4i along c."]}, "run_times": {"this_property": ["r²SCAN single point with independent-particle optics (12 atoms, 432 k-points, 160 bands, k·p interpolation between the k-points): 1.9 min on 4 vCPUs (AMD EPYC)."]}}